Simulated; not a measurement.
{"formula": "SrPtSb2", "space_group": "P2_1/m", "property": "Mössbauer parameters", "of": {"nucleus": "121Sb"}, "method": {"name": "r²SCAN+rVV10", "program": "dft", "known_error": "In our tests its isomer shifts missed 16 measured ones by 0.5 mm/s on average, and its quadrupole couplings missed 83 measured ones of various elements, three of them Sb's, by 10% in the median."}, "notes": ["The parameters are for atoms at rest. Velocities are for the γ ray of 37.13 keV. The coupling is eQVzz, for the ground level's tabulated quadrupole moment Q of −543 mb (Stone, IAEA, INDC(NDS)-0833, 2021). A site's number counts its element's sites in the structure's order.", "The isomer shift is against InSb, from the density at the nucleus by a straight line that is fitted to the measured shifts of 16 sites. In our tests that line put InSb itself at +0.47 mm/s, and not at zero. How well it ranks similar crystals hasn't been tested.", "Spin–orbit coupling is left out, which can move the gradients at and beside Pt and Sb. In our tests it moved some heavy elements' by next to nothing, and Bi's in Bi₂Se₃ by over half."], "values": {"sites": {"Sb1": {"isomer_shift_mm_per_s": -0.47, "quadrupole_coupling_mm_per_s": -12.9, "Vzz_1e21_V_per_m2": 29.4, "asymmetry": 0.61, "Vzz_axis": "along b"}, "Sb2": {"isomer_shift_mm_per_s": -0.12, "quadrupole_coupling_mm_per_s": 6.95, "Vzz_1e21_V_per_m2": -15.8, "asymmetry": 0.49, "Vzz_axis": "at 62° to its shortest bond (to Pt)"}}, "mean_isomer_shift_mm_per_s": -0.29}, "structure": {"cell": {"a": 4.689, "b": 5.01, "c": 9.343, "beta": 104.5}, "sites": [["Sr", "2e", 0.1056, 0.25, 0.213], ["Pt", "2e", 0.3145, 0.25, 0.6293], ["Sb", "2e", 0.4664, 0.25, 0.9203], ["Sb", "2e", 0.7452, 0.25, 0.4901]], "relaxed_in": "r²SCAN+rVV10", "starting_structure": "a calculated one from the Alexandria database"}, "ground_state": {"method": "r²SCAN+rVV10", "program": "dft", "energy_above_hull_meV_per_atom": 54, "magnetic_order": "none"}, "notes_on_the_results": {"notes": ["By Löwdin's projections, Sb1's valence shell holds 1.59 s and 3.51 p electrons, of which the p orbital along the axis of Vzz holds 0.94 electrons, and the two across it 1.29 each on average; Sb2's valence shell holds 1.62 s and 3.36 p electrons, of which the p orbital along the axis of Vzz holds 1.26 electrons, and the two across it 1.05 each on average. These counts move charge from anions to cations, so they compare only between sites with like neighbours, and to about 0.03 electron. In our tests such counts followed large changes of a gradient, but not always those of about 10%. In a few test crystals an s electron was worth about −19 mm/s of shift, and a p electron +1.", "The remaining notes are on the crystal's structure and ground state.", "The crystal's structure is within 0.1 Å of space group Cmcm."]}, "run_times": {"this_property": ["r²SCAN+rVV10 single point with electric field gradients, 2 runs (8 atoms): 16 s (924 k-points) and 23 s (1,890 k-points) on 16 vCPUs (AMD EPYC).", "r²SCAN+rVV10 single point (8 atoms, 440 k-points): 17 s on 16 vCPUs (AMD EPYC).", "Together these used 15 vCPU-minutes."]}}